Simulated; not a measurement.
{"formula": "FePoBr6", "space_group": "P-1", "property": "effective masses", "method": {"name": "r²SCAN+U+rVV10 without spin–orbit coupling or phonons, as the bare bands' conductivity masses, averaged over each edge's carriers at 300 K", "program": "The DFT code and BoltzTraP2 26.3.1"}, "notes": ["A carrier's mass is the harmonic mean over directions.", "The distance to the next band is the least at one k-point, among the states within 0.1 eV of the edge.", "The moments are held in their order, which a real crystal may have lost at 300 K. Another order, even of nearly the same energy, can halve or double a heavy mass.", "These masses can depend strongly on the U, and with the same U two codes differed by a quarter in one of our tests. Real carriers in such a crystal may hop as small polarons, which are left out.", "The remaining notes are on the crystal's structure and ground state.", "The crystal's structure is within 0.1 Å of space group C2/m.", "Nearly all the compounds of Po from which the hull is built are copies of like elements' compounds, so a missing competing phase is likelier than usual.", "Without spin–orbit coupling, the gap in r²SCAN+U+rVV10 of a compound of Pb, Bi or Po can be far wider than the real one, as it is in PbTe and Bi₂Te₃.", "With spin–orbit coupling a gap in r²SCAN+U+rVV10 is usually too narrow, so it needn't be nearer the real one than the gap without.", "r²SCAN+U+rVV10 can choose the wrong magnetic order, or give one to a crystal that really has none.", "With a U, an order of the d orbitals can distort a crystal far more than it really does."], "caution": "Some of these results are doubtful; see the notes after them.", "structure": {"cell": {"a": 6.647, "b": 6.65, "c": 6.681, "alpha": 89.78, "beta": 88.95, "gamma": 60.04}, "sites": [["Fe", "1a", 0, 0, 0], ["Po", "1b", 0, 0, 0.5], ["Br", "2i", 0.0003, 0.3226, 0.2367], ["Br", "2i", 0.3224, 0.6785, 0.2309], ["Br", "2i", 0.3223, 0.9995, 0.759]], "relaxed_in": "r²SCAN+U+rVV10 (U = 2.5 eV on Fe)", "starting_structure": "a guess, made by putting other elements into another crystal's structure, with its cell estimated from like compounds, by learned potentials and a fit to DFT's volumes"}, "values": {"electron_mass_mₑ": 1.1, "electron_masses_by_direction_mₑ": {"at 12° from [1−1−1]": 0.45, "at 13° from [1−11]": 2.5, "at 4° from [110]": 8.8}, "electron_density_of_states_mass_mₑ": 2.3, "effective_density_of_conduction_states_at_300_K_per_cm3": 8.7e+19, "distance_to_the_next_conduction_band_of_its_spin_eV": 0.01, "hole_mass_mₑ": 4.9, "hole_masses_by_direction_mₑ": {"at 14° from the normal to the ab plane": 2.3, "at 12° from the normal to the ac plane": 11, "at 11° from a": 13}, "hole_density_of_states_mass_mₑ": 4.3, "effective_density_of_valence_states_at_300_K_per_cm3": 2.2e+20, "distance_to_the_next_valence_band_of_its_spin_eV": 0.23}, "ground_state": {"method": "r²SCAN+U+rVV10", "program": "dft", "energy_above_hull_meV_per_atom": 39, "magnetic_order": "antiferromagnetic"}, "notes_on_the_results": {"notes": ["Spin–orbit coupling, which is left out, takes much of r²SCAN+U+rVV10's gap, so the real masses may be far from these, and even several times lighter.", "The magnetic cell is twice as large as the crystal's primitive cell. That folds the bands, so the next band can be the same one, brought from another wavevector.", "The remaining notes are on the crystal's structure and ground state.", "The crystal's relaxation began in space group C2/m with 8 atoms in the primitive cell, and didn't keep that symmetry."], "on_the_method": {"known_error": "We have no test on magnets or on bands as narrow as its holes', whose masses depend strongly on the functional and the U, and whose real carriers often hop as small polarons."}}, "run_times": {"this_property": ["r²SCAN+U+rVV10 single point with band energies, 6 runs (16 atoms, 90 k-points, spin-polarised): from 43 s (bands at 50 k-points) to 3.8 min (bands at 297 k-points) on 16 vCPUs, summing to 11 min.", "BoltzTraP2, band interpolation and Boltzmann transport (16 atoms, 20 bands, 698 irreducible k-points): 27 s on 4 vCPUs (AMD EPYC).", "Together these used 3.0 vCPU-hours."]}}